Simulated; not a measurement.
{"formula": "Ba3Mg2Cu2P4", "space_group": "P-3m1", "property": "relaxed structure and formation energy", "method": {"name": "r²SCAN", "program": "dft", "known_error": "On compounds other than oxides and halides in our tests, it missed measured formation enthalpies by 0.06 eV per atom and volumes by 1.6% on average. Its competing phases and elements may have used any of our builds. Put on one zero, their energies agreed within 0.13 meV per atom in nine of ten, but about one magnetic run in fifty ended in another state."}, "notes": ["A learned potential took the relaxation's first steps, and DFT finished it. No distortion of lower symmetry was looked for, except any that an order of spins or orbitals brings, so the crystal may be unstable against one.", "The hull is built from a list of measured and predicted phases of these elements, in the same method. Most of those were relaxed by a learned potential and then loosely by DFT, which in a few left the potential's cell as it was.", "In our tests the cohesive energies of 22 transition metals missed by 0.4 eV per atom on average, and a compound carries its elements' errors in proportion.", "A label such as Ba1 counts that element's sites, in the structure's order.", "The formation energy is relative to bcc Ba, hcp Mg, fcc Cu and black P (measured enthalpies usually start from red P or else from white P, which lies higher).", "Our list of phases has no other structure of this formula, so none was compared."], "caution": "Some of these results are doubtful; see the notes after them.", "values": {"formation_energy_eV_per_atom": -0.99, "energy_above_hull_meV_per_atom": 8, "cohesive_energy_eV_per_atom": 3.8, "band_gap_eV": 0.28, "gap_is_direct": false, "least_direct_gap_eV": 0.95, "density_g_per_cm3": 4.45, "volume_Å3_per_atom": 24.12, "magnetic_order": "none", "dimensions_of_bonding": 3, "is_polar": false, "nearest_neighbours_Å": {"Cu–P": 2.47, "Mg–P": 2.59, "Ba–P": 3.27}, "neighbours": {"Ba1": "6 P at 3.35 Å and 6 Cu at 3.35 Å [BaP₆ octahedron, angles 79 to 101°]", "Ba2": "6 P (3 at 3.27 and 3 at 3.35 Å) and 3 Cu at 3.35 Å [BaP₆ octahedron, angles 79 to 99°]", "Mg": "4 P (3 at 2.59 and 1 at 2.64 Å) [MgP₄ tetrahedron]", "Cu": "3 P at 2.47 Å [CuP₃ trigonal plane]", "P1": "3 Cu at 2.47 Å and 6 Ba at 3.35 Å", "P2": "4 Mg (3 at 2.59 and 1 at 2.64 Å) and 3 Ba at 3.27 Å"}, "shortest_distances_of_other_pairs_Å": {"Mg–Mg": 3.1, "Ba–Mg": 3.82}, "lowest_mixture_of_other_formulas": [{"formula": "BaCuP", "space_group": "P6_3/mmc", "share_of_atoms": 0.545, "formation_energy_eV_per_atom": -0.886, "structure_is_from": "the Materials Project"}, {"formula": "BaMg2P2", "space_group": "P-3m1", "share_of_atoms": 0.455, "formation_energy_eV_per_atom": -1.131, "structure_is_from": "the Materials Project"}], "energy_above_that_mixture_meV_per_atom": 8}, "structure": {"cell": {"a": 4.276, "c": 16.753}, "sites": [["Ba", "1a", 0, 0, 0], ["Ba", "2c", 0, 0, 0.2706], ["Mg", "2d", "1/3", "2/3", 0.4442], ["Cu", "2d", "1/3", "2/3", 0.8645], ["P", "2d", "1/3", "2/3", 0.1353], ["P", "2d", "1/3", "2/3", 0.6018]], "relaxed_in": "r²SCAN", "before_relaxation": {"source": "a calculated one, made by putting other elements into a structure from the Materials Project or the Crystallography Open Database and relaxing it with the learned potential PET-OMat", "space_group": "P-3m1", "cell": {"a": 4.301, "c": 16.822}, "sites": [["Ba", "1a", 0, 0, 0], ["Ba", "2c", 0, 0, 0.2718], ["Mg", "2d", "1/3", "2/3", 0.4444], ["Cu", "2d", "1/3", "2/3", 0.8646], ["P", "2d", "1/3", "2/3", 0.1355], ["P", "2d", "1/3", "2/3", 0.6019]]}}, "notes_on_the_results": {"notes": ["With a gap as narrow as this crystal's, r²SCAN can put the wrong valley lowest, as it does in Ge.", "Through its 6 P, Ba1 shares faces with 2 Ba, edges with 6 Ba and 6 Cu, and corners with 12 Ba (Ba–P–Ba 137°) and 6 Cu. Through its 6 P, Ba2 shares a face with 1 Ba, edges with 6 Ba, 3 Mg and 3 Cu, and corners with 6 Ba (Ba–P–Ba 137°), 6 Mg and 3 Cu. Through its 4 P, Mg shares edges with 3 Ba and 3 Mg, and corners with 6 Ba and 6 Mg (Mg–P–Mg 112°). Through its 3 P, Cu shares edges with 6 Ba, and corners with 6 Ba and 6 Cu (Cu–P–Cu 120°).", "No moments survive from a start with parallel spins.", "The band gap is indirect, from Γ to L. The least direct gap lies at Γ.", "In r²SCAN, a gap as narrow as this crystal's is often half the real one, or less."]}, "run_times": {"relaxation_and_ground_state": ["The learned potential PET-MAD, first guess at the structure, which DFT may not use (11 atoms): 12 s on 4 vCPUs (Intel Xeon).", "r²SCAN single point, 5 runs (11 atoms): from 5 s (72 k-points, light settings) to 17 s (288 k-points) on 4 vCPUs (AMD EPYC), summing to 50 s.", "r²SCAN relaxation (11 atoms, 98 k-points, 5 steps): 24 s on 4 vCPUs (AMD EPYC).", "r²SCAN single point with band energies (11 atoms, 144 k-points, bands at 96 k-points): 9 s on 16 vCPUs (AMD EPYC).", "r²SCAN single point with band energies (11 atoms, 144 k-points, bands at 26 k-points): 16 s on 4 vCPUs (AMD EPYC).", "Together these used 9.2 vCPU-minutes."]}}